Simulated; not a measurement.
{"formula": "Li2Ba3Cd2As4", "space_group": "P-3m1", "property": "Bader charges", "method": {"name": "r²SCAN+rVV10, with Bader's analysis of the density", "program": "our DFT code", "known_error": "In our tests on over 100 crystals, our DFT code's and VASP's mean charges of an element differed by 0.01 e in the median, and by about 0.3 e at most, in perchlorates, where our DFT code's match a calculation with all the electrons."}, "notes": ["Sites are numbered by element in the order of the structure's list, and are given only where an element's atoms differ by 0.05 e or more.", "A Bader charge is not an oxidation state: in a salt it's usually smaller, and in an alloy it also counts how the atoms share the space.", "Our own script averages the atoms' charges, and gives any maximum of the density on a bond between two like atoms of a non-metal or metalloid to those atoms."], "caution": "The crystal's structure or ground state is in some doubt; see the notes after the results.", "values": {"mean_charges_e": {"Li": 0.85, "Ba": 1.29, "Cd": 0.48, "As": -1.64}, "charges_of_unlike_sites_e": {"As1": -1.16, "As2": -2.12}, "mean_basin_volumes_Å3": {"Li": 4.1, "Ba": 28.6, "Cd": 22.8, "As": 39.4}}, "structure": {"cell": {"a": 4.563, "c": 16.489}, "sites": [["Li", "2d", "1/3", "2/3", 0.1346], ["Ba", "1a", 0, 0, 0], ["Ba", "2c", 0, 0, 0.2691], ["Cd", "2d", "1/3", "2/3", 0.5605], ["As", "2d", "1/3", "2/3", 0.3902], ["As", "2d", "1/3", "2/3", 0.8658]], "relaxed_in": "r²SCAN+rVV10", "starting_structure": "a calculated one from the Alexandria database"}, "ground_state": {"method": "r²SCAN+rVV10", "program": "our DFT code", "energy_above_hull_meV_per_atom": 28, "magnetic_order": "none"}, "notes_on_the_results": {"notes": ["The remaining notes are on the crystal's structure and ground state.", "At its size, the gap in r²SCAN+rVV10 is typically 20 to 40% too narrow, by our tests, and can be under half the real one."]}, "run_times": {"this_property": ["Our DFT code, r²SCAN+rVV10 single point with Bader charges (11 atoms, 192 k-points): 25 s on 4 vCPUs (Intel Xeon)."]}}